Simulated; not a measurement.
{"formula": "KMnInF6", "space_group": "P-31c", "property": "magnetocrystalline anisotropy and orbital moments", "method": {"name": "r²SCAN with spin–orbit coupling, in the projected form, by second variation", "program": "dft", "known_error": "On insulators with first-row d³ or high-spin d⁵ ions in our tests, it missed the measured anisotropy by up to 0.35 meV per magnetic atom. On eight of those in the DFT code, second variation missed by up to 0.13 meV, which was half of that crystal's measured value, and gave the wrong sign for one with a tiny anisotropy. r²SCAN has no unique form for spins that can tilt. On 60 random magnets with small cells, in the DFT code but with older PAW data and coarser k-meshes, the spin–orbit part in its multicollinear form, which we trust less, differed from the projected form's by a median of 21%, and had the other sign for 6. In the projected form, second variation came within 10% of self-consistent runs for 56 of the 58 of those that had both."}, "notes": ["These values belong to the calculated collinear order, which may well not be the real one, and another order would have others.", "The anisotropy is for 0 K, and includes the dipolar energy. We haven't tested the orbital moments against measurements.", "The remaining notes are on the crystal's structure and ground state.", "In our tests on five chlorides and bromides, the gap in r²SCAN with a U was up to 1.5 eV too narrow. We have tested no fluoride, whose gap may be several eV too narrow.", "r²SCAN+U can choose the wrong magnetic order, or give one to a crystal that really has none."], "caution": "Some of these results are doubtful; see the notes after them.", "structure": {"cell": {"a": 5.667, "c": 11.02}, "sites": [["K", "2b", 0, 0, 0], ["Mn", "2c", "1/3", "2/3", 0.25], ["In", "2d", "2/3", "1/3", 0.25], ["F", "12i", 0.0057, 0.3766, 0.6483]], "relaxed_in": "r²SCAN+U (U = 1.7 eV on Mn)", "starting_structure": "a calculated one from the Alexandria database"}, "values": {"anisotropy_constant_MJ_per_m3": -0.0069, "anisotropy_energy_meV_per_magnetic_atom": -0.0066, "easy_plane_at_right_angles_to": "c", "direction_is_clear_of_the_known_error": false, "spin_magnetisation_T": 0.38, "orbital_moments_μB": {"spins along c": {"Mn": 0.002}, "spins along [1 −1 0]": {"Mn": 0.002}}}, "ground_state": {"method": "r²SCAN+U", "program": "dft", "energy_above_hull_meV_per_atom": 25, "magnetic_order": "ferromagnetic", "kind_of_order_is_decided_in_this_method": false}, "notes_on_the_results": {"notes": ["Spin–orbit coupling is added to the collinear state by second variation. In r²SCAN the spin moments within atomic spheres are Mn 4.27, F 0.03 μB. This calculation leaves out the U, so its moments and gap differ from the ground state's. Without spin–orbit coupling, and on a rough k-mesh, the gap is about 2.5 eV.", "The spins come out lying in the plane at right angles to c. Along c they cost 0.0066 meV per magnetic atom more, so K = −0.0069 MJ/m³. K is less than semilocal functionals usually miss by in an insulator, so which direction is easier isn't settled.", "In meV per magnetic atom, the energy along [1 −1 0] less that along c is made of +0.0039 from spin–orbit coupling in second variation and −0.0105 from the dipolar fields between the atoms (without a sample's shape). Half the change in each element's spin–orbit energy is K +0.0000, Mn −0.0007, In −0.0003, F +0.0046. That splits what two elements cause together equally between them, and would add up to the first part if second order were exact.", "Orbital moments are means over a site's atoms, projected on orthogonalised (Löwdin) atomic orbitals, in second variation, and positive where parallel to the atom's spin.", "The anisotropy field 2|K|/M would be 0.045 T, but no field, magnetic hardness or energy product is given as a value, since K's sign isn't settled.", "The dipolar part is summed over the spin density of the run without spin–orbit coupling. It leaves out each atom's field on itself, taking an atom to be all the points that lie nearest to it. With touching spheres as the atoms, it would be −0.0039 meV per magnetic atom, in place of −0.0105.", "In its projected form, r²SCAN sees the spin density only along the direction that is being tested, so a tilt of the spins away from that direction has no exchange field.", "The finest k-mesh has 256 points, with a smearing of 0.05 eV. The directions are compared by their free energies at that smearing. The PAW data and the cutoff, of 627 eV, are the defaults of the DFT code.", "The remaining notes are on the crystal's structure and ground state.", "The magnetic order is undecided, since the lowest states are too close to rank with confidence.", "The gap depends on the order: in r²SCAN+U and on the same k-points, another state, with opposed spins and no net moment, has a gap that is 0.11 eV wider."]}, "run_times": {"this_property": ["r²SCAN single point (18 atoms, 32 k-points, spin-polarised): 19 s on 4 vCPUs (Intel Xeon).", "NumPy and SciPy, dipolar sum over the spin density: 22 s on 4 vCPUs (Intel Xeon).", "r²SCAN single point with force-theorem magnetic anisotropy, continued from the converged state, 2 runs (18 atoms, 32 k-points, spin-polarised): 57 s and 2.1 min (256-point k-mesh for the non-self-consistent bands) on 4 vCPUs (Intel Xeon).", "Together these used 15 vCPU-minutes."]}}